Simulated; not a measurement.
{"formula": "Sc10Ga3Sb3", "space_group": "P-62m", "property": "plasma frequency and Fermi velocity", "method": {"name": "r²SCAN", "program": "The DFT code and BoltzTraP2 26.3.1", "known_error": "In our tests on 28 metals, its plasma frequencies missed the measured ones by 13% in the median and were mostly too high, most of all in the magnets Fe and FeSn, at 1.7 and 2.6 times the measured."}, "notes": ["BoltzTraP2 interpolated the bands from 832 irreducible k-points. The sums over the Fermi surface are at 300 K, without spin–orbit coupling. The plasma frequency is Drude's, unscreened. All electrons are taken to have one mean free path λ, which isn't calculated. Correlations that make electrons heavier are left out.", "These are the figures of the magnetic order that is given, and can change much with that order."], "caution": "The crystal's structure or ground state is in some doubt; see the notes after the results.", "values": {"plasma_frequency_eV": 1.58, "rms_fermi_velocity_1e5_m_per_s": 1.94, "resistivity_times_mean_free_path_1e-16_ohm_m2": 40.8, "lowest_plasma_frequency_eV": 1.25, "highest_plasma_frequency_eV": 1.73, "resistivity_times_mean_free_path_along_best_axis_1e-16_ohm_m2": 35.5, "resistivity_times_mean_free_path_along_worst_axis_1e-16_ohm_m2": 58.3, "spin_polarisation_of_current_percent": 12}, "structure": {"cell": {"a": 8.205, "c": 6.008}, "sites": [["Sc", "3f", 0.2393, 0, 0], ["Sc", "3g", 0.7636, 0, 0.5], ["Sc", "4h", "1/3", "2/3", 0.238], ["Ga", "3f", 0.6086, 0, 0], ["Sb", "3g", 0.3977, 0, 0.5]], "relaxed_in": "r²SCAN", "starting_structure": "a calculated one, made by putting other elements into a structure from the Materials Project or the Crystallography Open Database and relaxing it with the learned potential PET-OMat"}, "ground_state": {"method": "r²SCAN", "program": "dft", "energy_above_hull_meV_per_atom": 0, "magnetic_order": "ferromagnetic", "kind_of_order_is_decided_in_this_method": false}, "notes_on_the_results": {"notes": ["The plasma frequency is 1.73 eV in the ab plane and 1.25 along c, with a root mean square of 1.58.", "The resistivity times λ is 35.5 × 10⁻¹⁶ Ω m² in the ab plane and 58.3 along c, with a harmonic mean of 40.8.", "The mean plasma frequency is 1.19 eV for the majority spin and 1.05 eV for the minority spin, which add in squares. In these sums the two spins have 0.24 and 0.32 states per eV and atom, with root-mean-square velocities of 2.23 and 1.69 × 10⁵ m/s. With one relaxation time, the current's spin polarisation is 12%, in favour of the majority spin.", "The remaining notes are on the crystal's structure and ground state.", "The magnetic order is undecided, since the lowest states are too close to rank with confidence. DFT often gives a metal weak moments that the real one lacks, so this one's may not be real."]}, "run_times": {"this_property": ["r²SCAN single point with band energies, 10 runs (16 atoms, 288 k-points, spin-polarised): from 49 s (bands at 35 k-points) to 2.9 min (bands at 320 k-points) on 16 vCPUs (AMD EPYC), summing to 21 min.", "BoltzTraP2, band interpolation and Boltzmann transport, 5 runs (16 atoms, 17 bands): from 2 s (35 irreducible k-points) to 12 s (832 irreducible k-points) on 4 vCPUs (AMD EPYC), summing to 27 s.", "Together these used 5.5 vCPU-hours."]}}